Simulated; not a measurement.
{"material": "A monolayer of NbOCl₂, of NbOI₂'s type, at +4% strain along y (with x held)", "series": ["A monolayer of NbOCl₂: the strain along y (with x held) changes"], "method": "Plane-wave PAW DFT in VASP, with static nuclei and a dipole correction, for a free-standing layer. It's relaxed in r²SCAN+rVV10 at 700 eV and 8×6 k-points, and everything is relaxed again in each of r²SCAN, PBEsol and LDA. The strain is from each method's own relaxed lattice (positive is tensile), and is held. No larger cell was tried, so an antipolar or other form could lie lower. HSE06 gives single points on the r²SCAN+rVV10 structures, at 450 eV and 6×4 k-points. Levels are generalised Kohn–Sham ones, on the mesh and the lines of symmetry, or for HSE06 on its mesh and at the main method's edges and valleys. Spin–orbit coupling is left out unless it's named, and starts with spin were tried in r²SCAN+rVV10. The layer's type of structure is assumed, and it may never have been made in that form. The polar form is tested by shaking it and relaxing it again without symmetry, in one cell. A reversal is the same in every cell, on the polar form's lattice. Its path is a climbing-image elastic band without symmetry, by way of the lowest of several forms that lie midway between the polarities. Any other of those that lies under that band's top gets a band too, and the lowest top, to within 1%, is the barrier. It's tested for a lower way beside it, by its curvatures or, if it's a midway form, by a shake. HSE06's barrier is only the highest of its energies at the summits and wells of r²SCAN+rVV10's path, and not its own saddle's. Real layers switch by nuclei and moving walls, so the barrier gives no coercive field or Curie temperature. The FFT grids are set by hand, so that compared runs share them, and VASP warns wherever one is under its accurate size.", "definitions": "The layer has metal–oxygen chains along x, which halogens bridge along y, in a rectangular cell of 8 atoms. Its polar shift is the metals' along x, from midway between their oxygens. The pairing is the difference between the long and short metal–metal distances along y. The polarisation is the dipole per area, from Berry phases on the straight way from no shift, and the effective charge is a metal's share of that dipole over the shift. The barrier is the top of the path over the polar form, with that form's lattice held.", "known_errors": ["Against measurements, r²SCAN+rVV10's mean absolute error, as a share of their mean, is 0.4% for lattice constants (16 values; 8% in changes between like cases, with 15 of 16 the right way; mark met); 21% for polar displacements in the types of NbOI₂ and CuInP₂S₆ (8 values, mostly too low; 33% in changes between like cases, with 5 of 5 the right way; mark missed); 5% for the metals' pairing in NbOI₂'s type (3 values, mostly too high; 16% in changes between like cases, with 3 of 3 the right way; mark met); and it's right on whether one cell is polar, antipolar or centred for 17 of 17 compounds (mark met). The marks are our own, and were set beforehand. Nearly all those measurements are of bulk crystals, and some at room temperature. They don't include the lattices of SnS, SnSe, GeS or GeSe, on which the methods differ far more.", "Polarisations and barriers weren't checked against measurements. In an early sample of these monolayers, r²SCAN+rVV10's barriers differ from the RPA's by 4.6% (4 cases, mostly above, and 8% at worst). A barrier depends steeply on the lattice. Repeats with other shakes and four times the search found no lower form, and moved the relaxed barriers by up to 0.2 meV a cell in SnS, GeSe and In₂Se₃, and 2.5 meV (0.9%) in CuInP₂S₆.", "In an early sample, Quantum ESPRESSO differs from VASP by 0.1% (2 cases, mostly below, and 0.8% at worst) in the polarisation, and 3.0% (2 cases, and 47% at worst) in the barrier. Each such percentage is the sum of the differences' sizes over the sum of the values'. A later case can differ by more than the sample's worst.", "Band edges and gaps weren't checked against measurements. These methods' gaps, HSE06's included, are usually under a free layer's quasiparticle gap."], "verdict": {"r²SCAN+rVV10": "The polar form is a local minimum.", "r²SCAN": "The polar form is a local minimum.", "PBEsol": "The polar form is a local minimum.", "LDA": "The polar form is a local minimum.", "methods_agree_on_whether_it_has_a_stable_polar_form": "yes"}, "form_relaxed_from_a_polar_start": {"r²SCAN+rVV10": {"lattice_A": [3.866, 6.947], "thickness_A": 3.86, "polar_shift_A": 0.114, "pairing_A": 0.928}, "r²SCAN": {"lattice_A": [3.881, 6.981], "thickness_A": 3.85, "polar_shift_A": 0.13, "pairing_A": 0.937}, "PBEsol": {"lattice_A": [3.868, 6.916], "thickness_A": 3.82, "polar_shift_A": 0.112, "pairing_A": 0.9}, "LDA": {"lattice_A": [3.821, 6.854], "thickness_A": 3.8, "polar_shift_A": 0.051, "pairing_A": 0.884}, "r²SCAN+rVV10_bonds_A": ["Nb: 1 O at 1.82, 1 O at 2.05, 2 Cl at 2.45, 2 Cl at 2.56"], "tension_along_x_and_y_N_per_m": {"r²SCAN+rVV10": [0.24, 2.75], "r²SCAN": [0.26, 2.73], "PBEsol": [0.26, 2.54], "LDA": [0.26, 2.55]}, "polarisation_pC_per_m": {"r²SCAN+rVV10": 134.0, "r²SCAN": 148.0, "PBEsol": 135.0, "LDA": 66.0, "HSE06": 131.0}, "effective_charge_e": {"r²SCAN+rVV10": 9.8, "r²SCAN": 9.7, "PBEsol": 10.1, "LDA": 10.7, "HSE06": 9.6}, "gap_eV": {"r²SCAN+rVV10": 0.945, "r²SCAN": 0.971, "PBEsol": 0.662, "PBEsol with spin–orbit coupling": 0.659, "LDA": 0.536, "HSE06": 1.689}, "valence_and_conduction_edges_against_the_vacuum_above_eV": {"r²SCAN+rVV10": [-6.163, -5.219], "r²SCAN": [-6.146, -5.174], "PBEsol": [-5.849, -5.187], "PBEsol with spin–orbit coupling": [-5.849, -5.189], "LDA": [-6.045, -5.508], "HSE06": [-6.626, -4.937]}, "their_places": {"r²SCAN+rVV10": ["X", "Y"], "PBEsol with spin–orbit coupling": ["X", "Y"], "HSE06": ["X", "Y"]}}, "other_forms'_energies_on_that_lattice_meV_per_cell": {"with no polar shift": {"r²SCAN+rVV10": 32.1, "r²SCAN": 50.51, "PBEsol": 29.46, "LDA": 1.5, "HSE06": 69.79}, "with the cell's two metals shifted opposite ways": {"r²SCAN+rVV10": 5.75, "r²SCAN": 6.76, "PBEsol": 5.0, "LDA": 1.1}}, "reversal_with_the_lattice_held": {"barrier_meV_per_cell": {"r²SCAN+rVV10": 17.26, "r²SCAN": 26.45, "PBEsol": 15.74, "LDA": 0.62, "HSE06": 36.52}, "methods_agree_that_the_top_is_above_the_polar_form": "yes", "route": {"r²SCAN+rVV10": "By the form with the cell's two metals shifted opposite ways, with a top on each side of that.", "r²SCAN": "By the form with the cell's two metals shifted opposite ways, with a top on each side of that.", "PBEsol": "By the form with the cell's two metals shifted opposite ways, with a top on each side of that.", "LDA": "Relaxed from a start by way of the form with the cell's two metals shifted opposite ways, or of any lower one that a shake of it led to."}, "r²SCAN+rVV10_path": {"note": "The second half is the first one's image.", "distance_over_all_atoms_A": [0.0, 0.04, 0.09, 0.13, 0.18, 0.24], "energy_meV_per_cell": [0.0, 3.0, 12.3, 17.3, 10.5, 5.7], "polar_shift_A": [0.11, 0.1, 0.08, 0.05, 0.02, 0.0], "bonds_at_the_top_A": ["Nb: 1 O at 1.82, 1 O at 2.05, 2 Cl at 2.45, 2 Cl at 2.55", "Nb: 1 O at 1.93, 1 O at 1.94, 2 Cl at 2.45, 2 Cl at 2.55"], "largest_force_left_at_the_top_eV_per_A": 0.011}}, "r²SCAN+rVV10_structure_relaxed_from_a_polar_start": {"cell_A": [[3.8656, 0.0, 0.0], [0.0, 6.9474, 0.0], [0.0, 0.0, 18.0]], "fractional_positions": {"Nb": "0.0375 0.7834 0.5000; 0.0375 0.2166 0.5000", "O": "0.5080 0.7773 0.5000; 0.5080 0.2227 0.5000", "Cl": "0.0052 0.0000 0.6071; 0.0052 0.0000 0.3929; 0.0002 0.5000 0.5902; 0.0002 0.5000 0.4098"}}, "run_times": ["r²SCAN+rVV10 relaxation in VASP, 5 runs (8 atoms): 391 to 3,094 s each on 16 vCPUs (AMD EPYC, Intel Xeon).", "r²SCAN+rVV10 single point and bands in VASP (8 atoms): 414 s on 32 vCPUs (AMD EPYC).", "r²SCAN+rVV10 relaxation in VASP, 3 runs (8 atoms): 707 to 1,675 s each on 32 vCPUs (AMD EPYC, Intel Xeon).", "r²SCAN+rVV10 elastic band in VASP, 3 runs (8 atoms): 2,159 to 2,905 s each on 32 vCPUs (AMD EPYC, Intel Xeon).", "r²SCAN+rVV10 Berry phases in VASP (8 atoms): 1,243 s on 32 vCPUs (AMD EPYC).", "r²SCAN relaxation in VASP, 3 runs (8 atoms): 638 to 1,886 s each on 16 vCPUs (AMD EPYC).", "r²SCAN single point and bands in VASP (8 atoms): 504 s on 32 vCPUs (AMD EPYC).", "r²SCAN relaxation in VASP, 3 runs (8 atoms): 874 to 1,577 s each on 32 vCPUs (AMD EPYC, Intel Xeon).", "r²SCAN elastic band in VASP, 3 runs (8 atoms): 1,956 to 3,014 s each on 32 vCPUs (AMD EPYC).", "r²SCAN Berry phases in VASP (8 atoms): 871 s on 32 vCPUs (Intel Xeon).", "PBEsol relaxation in VASP, 6 runs (8 atoms): 278 to 1,317 s each on 16 vCPUs (AMD EPYC).", "PBEsol single point and bands in VASP (8 atoms): 391 s on 16 vCPUs (AMD EPYC).", "PBEsol single point and bands with spin–orbit coupling in VASP (8 atoms): 1,557 s on 32 vCPUs (AMD EPYC).", "PBEsol elastic band in VASP, 2 runs (8 atoms): 1,467 to 1,811 s each on 32 vCPUs (AMD EPYC, Intel Xeon).", "PBEsol Berry phases in VASP (8 atoms): 691 s on 32 vCPUs (AMD EPYC).", "LDA relaxation in VASP, 7 runs (8 atoms): 163 to 1,589 s each on 16 vCPUs (AMD EPYC, Intel Xeon).", "LDA single point and bands in VASP (8 atoms): 723 s on 16 vCPUs (AMD EPYC).", "LDA elastic band in VASP, 5 runs (8 atoms): 1,872 to 2,050 s each on 32 vCPUs (AMD EPYC).", "LDA Berry phases in VASP (8 atoms): 4,982 s on 32 vCPUs (AMD EPYC).", "HSE06 single point in VASP, 4 runs (8 atoms): 1,052 to 1,322 s each on 32 vCPUs (AMD EPYC, Intel Xeon).", "r²SCAN+rVV10 single points with spin in VASP (8 atoms): 891 s on 32 vCPUs (AMD EPYC).", "r²SCAN+rVV10 single points with spin in VASP (8 atoms): 1,357 s on 16 vCPUs (AMD EPYC).", "HSE06 Berry phases in VASP (8 atoms): 2,729 s on 16 vCPUs (Intel Xeon)."]}